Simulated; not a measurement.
{"formula": "Fe3Co", "space_group": "Cmmm", "property": "plasma frequency and Fermi velocity", "method": {"name": "r²SCAN", "program": "The DFT code and BoltzTraP2 26.3.1", "known_error": "In our tests on 28 metals, its plasma frequencies missed the measured ones by 13% in the median and were mostly too high, most of all in the magnets Fe and FeSn, at 1.7 and 2.6 times the measured."}, "notes": ["BoltzTraP2 interpolated the bands from 2333 irreducible k-points. The sums over the Fermi surface are at 300 K, without spin–orbit coupling. The plasma frequency is Drude's, unscreened. All electrons are taken to have one mean free path λ, which isn't calculated. Correlations that make electrons heavier are left out.", "These are the figures of the magnetic order that is given, and can change much with that order.", "The remaining notes are on the crystal's structure and ground state.", "r²SCAN puts the magnetic metals Cr, Fe and Co too low in energy beside many of their compounds, so one that has been made can seem unstable, most of all where that element is among its competing phases.", "r²SCAN can give a metal moments that are too large, or that the real one lacks, and can choose the wrong order."], "values": {"plasma_frequency_eV": 6.15, "rms_fermi_velocity_1e5_m_per_s": 6.63, "resistivity_times_mean_free_path_1e-16_ohm_m2": 10.4, "lowest_plasma_frequency_eV": 6.0, "highest_plasma_frequency_eV": 6.25, "resistivity_times_mean_free_path_along_best_axis_1e-16_ohm_m2": 9.64, "resistivity_times_mean_free_path_along_worst_axis_1e-16_ohm_m2": 11.2, "spin_polarisation_of_current_percent": 65}, "structure": {"cell": {"a": 5.706, "b": 11.34, "c": 2.835}, "sites": [["Fe", "4e", 0.25, 0.25, 0], ["Fe", "4g", 0.2448, 0, 0], ["Fe", "4j", 0, 0.3758, 0.5], ["Co", "4j", 0, 0.1258, 0.5]], "relaxed_in": "r²SCAN", "starting_structure": "a calculated one from the Alexandria database"}, "ground_state": {"method": "r²SCAN", "program": "dft", "energy_above_hull_meV_per_atom": 4, "magnetic_order": "ferromagnetic"}, "notes_on_the_results": {"notes": ["The plasma frequency is 6.25 eV along c, 6.21 along b and 6.00 along a, with a root mean square of 6.15.", "The resistivity times λ is 9.64 × 10⁻¹⁶ Ω m² along c, 10.5 along b and 11.2 along a, with a harmonic mean of 10.4.", "The mean plasma frequency is 5.59 eV for the majority spin and 2.56 eV for the minority spin, which add in squares. In these sums the two spins have 0.13 and 0.25 states per eV and atom, with root-mean-square velocities of 10.4 and 3.40 × 10⁵ m/s. With one relaxation time, the current's spin polarisation is 65%, in favour of the majority spin."]}, "run_times": {"this_property": ["r²SCAN single point with band energies, 14 runs (8 atoms, 864 k-points, spin-polarised): from 13 s (bands at 138 k-points) to 43 s (bands at 389 k-points) on 16 vCPUs, summing to 5.0 min.", "BoltzTraP2, band interpolation and Boltzmann transport, 4 runs (8 atoms, 17 bands): from 31 s (335 irreducible k-points) to 76 s (2,333 irreducible k-points) on 4 vCPUs (AMD EPYC), summing to 3.0 min.", "Together these used 92 vCPU-minutes."]}}